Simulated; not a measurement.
{"formula": "WMo3Se8", "space_group": "P-6m2", "property": "relaxed structure and formation energy", "method": {"name": "r²SCAN+rVV10", "program": "dft", "known_error": "On layered crystals in our tests, it missed measured formation enthalpies by 0.08 eV per atom and volumes by 1.9% on average. Its competing phases and elements may have used one too. Put on one zero, their energies agreed within 0.13 meV per atom in nine of ten, but about one magnetic run in fifty ended in another state."}, "notes": ["A learned potential took the relaxation's first steps, and DFT finished it. No distortion of lower symmetry was looked for, except any that an order of spins or orbitals brings, so the crystal may be unstable against one.", "The values with spin–orbit coupling rest on a further run, with no atom moved. All the others leave it out.", "The hull is built from a list of measured and predicted phases of these elements, in the same method. Most of those were relaxed by a learned potential and then loosely by DFT, which in a few left the potential's cell as it was.", "In our tests the cohesive energies of 22 transition metals missed by 0.4 eV per atom on average, and a compound carries its elements' errors in proportion.", "A label such as Mo1 counts that element's sites, in the structure's order.", "The formation energy is relative to bcc W, bcc Mo and trigonal Se."], "caution": "Some of these results are doubtful; see the notes after them.", "structure": {"cell": {"a": 3.304, "c": 26.212}, "sites": [["W", "1a", 0, 0, 0], ["Mo", "1b", 0, 0, 0.5], ["Mo", "2h", "1/3", "2/3", 0.2502], ["Se", "2g", 0, 0, 0.187], ["Se", "2g", 0, 0, 0.3135], ["Se", "2h", "1/3", "2/3", 0.0635], ["Se", "2h", "1/3", "2/3", 0.4368]], "relaxed_in": "r²SCAN+rVV10", "before_relaxation": {"source": "a calculated one from the Alexandria database", "space_group": "P3m1", "cell": {"a": 3.324, "c": 28.333}, "sites": [["W", "1a", 0, 0, 0], ["Mo", "1a", 0, 0, 0.4973], ["Mo", "1b", "1/3", "2/3", 0.2493], ["Mo", "1b", "1/3", "2/3", 0.7469], ["Se", "1a", 0, 0, 0.1903], ["Se", "1a", 0, 0, 0.3084], ["Se", "1a", 0, 0, 0.6879], ["Se", "1a", 0, 0, 0.8059], ["Se", "1b", "1/3", "2/3", 0.0593], ["Se", "1b", "1/3", "2/3", 0.4383], ["Se", "1b", "1/3", "2/3", 0.5563], ["Se", "1b", "1/3", "2/3", 0.9407]]}}, "values": {"formation_energy_eV_per_atom": -0.72, "energy_above_hull_meV_per_atom": 0, "cohesive_energy_eV_per_atom": 4.72, "band_gap_eV": 0.98, "gap_is_direct": false, "least_direct_gap_eV": 1.37, "density_g_per_cm3": 7.39, "volume_Å3_per_atom": 20.65, "magnetic_order": "none", "formation_energy_with_spin_orbit_eV_per_atom": -0.712, "band_gap_with_spin_orbit_eV": 0.94, "least_direct_gap_with_spin_orbit_eV": 1.13, "dimensions_of_bonding": 2, "is_polar": false, "nearest_neighbours_Å": {"Mo–Se": 2.53, "W–Se": 2.53}, "neighbours": {"W": "6 Se at 2.53 Å and 6 W at 3.30 Å [WSe₆ trigonal prism]", "Mo1 and Mo2": "6 Se at 2.53 Å and 6 Mo at 3.30 Å [MoSe₆ trigonal prism]", "Se1, Se2 and Se4": "3 Mo at 2.53 Å", "Se3": "3 W at 2.53 Å"}, "lowest_mixture_of_other_formulas": [{"formula": "MoSe2", "space_group": "R3m", "share_of_atoms": 0.625, "formation_energy_eV_per_atom": -0.754, "structure_is_from": "the Materials Project"}, {"formula": "W2MoSe6", "space_group": "Cmcm", "share_of_atoms": 0.375, "formation_energy_eV_per_atom": -0.663, "structure_is_from": "our own calculations"}], "energy_above_that_mixture_meV_per_atom": 0}, "notes_on_the_results": {"notes": ["The crystal's relaxation began in space group P3m1 with 12 atoms in the primitive cell, and ended within 0.03 Å of the higher symmetry of space group P-6m2.", "Through its 6 Se, W shares edges with 6 W. Through its 6 Se, each Mo shares edges with 6 Mo.", "The strongest bonds, judged by their lengths, form layers, and the shortest contact between those is Se–Se at 3.75 Å.", "Another structure of this formula, one from the Materials Project in space group P3m1, lies 19 meV per atom above the crystal.", "No moments survive from a start with parallel spins.", "The band gap is indirect, from Γ to a point near k = (0.18, 0.18, 0). The least direct gap lies at K. Here k is in the reciprocal axes of the conventional cell.", "At its size, the gap in r²SCAN+rVV10 is typically 20 to 40% too narrow, by our tests, and can be under half the real one."]}, "run_times": {"relaxation_and_ground_state": ["The learned potential PET-MAD, first guess at the structure, which DFT may not use (12 atoms): 15 s on 4 vCPUs (AMD EPYC).", "r²SCAN+rVV10 single point, 2 runs (12 atoms): 10 s (64 k-points) and 17 s (49 k-points, spin-polarised) on 4 vCPUs (AMD EPYC).", "r²SCAN+rVV10 relaxation, 2 runs (12 atoms, 49 k-points): 10 s (2 steps) and 24 s (7 steps) on 4 vCPUs (AMD EPYC).", "r²SCAN+rVV10 relaxation (12 atoms, 242 k-points, 2 steps): 11 s on 16 vCPUs (AMD EPYC).", "r²SCAN+rVV10 single point with band energies (12 atoms, 200 k-points, bands at 65 k-points): 16 s on 16 vCPUs (AMD EPYC).", "r²SCAN+rVV10 single point with band energies, 2 runs (12 atoms, 200 k-points): 21 s (bands at 8 k-points) and 29 s (bands at 20 k-points) on 4 vCPUs (AMD EPYC).", "r²SCAN+rVV10+SOC single point with band energies (12 atoms, 64 k-points, bands at 10 k-points): 20 s on 16 vCPUs (AMD EPYC).", "Together these used 21 vCPU-minutes."]}}